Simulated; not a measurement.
{"formula": "Cu5As", "space_group": "P-62m", "property": "relaxed structure and formation energy", "method": {"name": "r²SCAN", "program": "dft", "known_error": "On alloys and other crystals with few anions or none in our tests, it missed measured formation enthalpies by 0.05 eV per atom and volumes by 1.5% on average. Its competing phases and elements may have used any of our builds. Put on one zero, their energies agreed within 0.13 meV per atom in nine of ten, but about one magnetic run in fifty ended in another state."}, "notes": ["A learned potential took the relaxation's first steps, and DFT finished it. No distortion of lower symmetry was looked for, except any that an order of spins or orbitals brings, so the crystal may be unstable against one.", "The hull is built from a list of measured and predicted phases of these elements, in the same method. Most of those were relaxed by a learned potential and then loosely by DFT, which in a few left the potential's cell as it was.", "In our tests the cohesive energies of 22 transition metals missed by 0.4 eV per atom on average, and a compound carries its elements' errors in proportion.", "The states at the Fermi level are averaged over about 0.1 eV.", "A label such as Cu1 counts that element's sites, in the structure's order.", "The formation energy is relative to fcc Cu and black As (not its usual form)."], "values": {"formation_energy_eV_per_atom": 0.045, "energy_above_hull_meV_per_atom": 47, "cohesive_energy_eV_per_atom": 3.68, "band_gap_eV": 0.0, "states_at_fermi_level_per_eV_per_atom": 0.35, "unenhanced_sommerfeld_coefficient_mJ_per_K2_per_mol_of_atoms": 0.83, "density_g_per_cm3": 8.85, "volume_Å3_per_atom": 12.28, "magnetic_order": "none", "dimensions_of_bonding": 3, "is_polar": false, "nearest_neighbours_Å": {"Cu–Cu": 2.56, "Cu–As": 2.57}, "neighbours": {"Cu1": "9 Cu (6 at 2.56 and 3 at 2.62 Å) and 3 As at 2.62 Å", "Cu2": "10 Cu (4 at 2.56, 4 at 2.60 and 2 at 2.65 Å) and 2 As at 2.57 Å", "As": "12 Cu (6 at 2.57 and 6 at 2.62 Å) [AsCu₁₂ anticuboctahedron]"}, "lowest_mixture_of_other_formulas": [{"formula": "Cu", "share_of_atoms": 0.817}, {"formula": "CuAs10", "space_group": "P-1", "share_of_atoms": 0.183, "formation_energy_eV_per_atom": -0.011, "structure_is_by_analogy": true}], "energy_above_that_mixture_meV_per_atom": 47}, "structure": {"cell": {"a": 4.532, "c": 4.143}, "sites": [["Cu", "2c", "1/3", "2/3", 0], ["Cu", "3g", 0.3372, 0, 0.5], ["As", "1a", 0, 0, 0]], "relaxed_in": "r²SCAN", "before_relaxation": {"source": "a calculated one from the Alexandria database", "space_group": "P-62m", "cell": {"a": 4.592, "c": 4.2}, "sites": [["Cu", "2c", "1/3", "2/3", 0], ["Cu", "3g", 0.3392, 0, 0.5], ["As", "1a", 0, 0, 0]]}}, "notes_on_the_results": {"notes": ["Through its 3 As, Cu1 shares edges with 3 Cu, and corners with 27 Cu (Cu–As–Cu 59 to 180°). Through its 2 As, Cu2 shares edges with 2 Cu, and corners with 18 Cu (Cu–As–Cu 59 to 145°).", "Another structure of this formula, one from Alexandria in space group Cmmm, lies 13 meV per atom below the crystal. That structure has a formation energy of 0.032 eV per atom and 12.3 Å³ per atom, and is listed with 6 atoms in its primitive cell. On its own mesh of k-points, that structure's gap is zero in r²SCAN.", "No lower state came from starting with parallel or opposed spins."]}, "run_times": {"relaxation_and_ground_state": ["The learned potential PET-MAD, first guess at the structure, which DFT may not use (6 atoms): 9 s on 4 vCPUs (AMD EPYC).", "r²SCAN single point, 10 runs: from 8 s (6 atoms, 640 k-points, light settings) to 69 s (12 atoms, 288 k-points, spin-polarised, light settings) on 4 vCPUs (Intel Xeon), summing to 3.3 min.", "r²SCAN single point (12 atoms, 384 k-points, spin-polarised, light settings): 24 s on 16 vCPUs (Intel Xeon).", "r²SCAN relaxation, 2 runs (6 atoms): 22 s (576 k-points, 5 steps) and 35 s (1,452 k-points, 4 steps) on 4 vCPUs (Intel Xeon).", "r²SCAN single point with band energies (6 atoms, 810 k-points, bands at 255 k-points): 24 s on 4 vCPUs (Intel Xeon).", "Together these used 26 vCPU-minutes."]}}